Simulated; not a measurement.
{"formula": "Ba2Au6GaAl", "space_group": "C2/m", "property": "electric field gradients and quadrupole couplings", "method": {"name": "r²SCAN", "program": "dft", "known_error": "These runs use's own PAW data, which differ from the ground state's."}, "notes": ["The gradients are for atoms at rest. Vzz is the tensor's principal value of largest size. A coupling is the size of eQVzz/h, for the isotope's tabulated quadrupole moment Q (Stone, IAEA, INDC(NDS)-0833, 2021). A site's number counts its element's sites in the structure's order.", "Spin–orbit coupling is left out, which can move the gradients at and beside Au. In our tests it moved some heavy elements' by next to nothing, and Bi's in Bi₂Se₃ by over half."], "caution": "Some of these results are doubtful; see the notes after them.", "values": {"sites": {"Ba": {"Vzz_1e21_V_per_m2": -1.31, "asymmetry": 0.72, "isotope": "137Ba", "quadrupole_coupling_size_MHz": 7.46, "highest_NQR_line_MHz": 4.04}, "Au1": {"Vzz_1e21_V_per_m2": -20.3, "asymmetry": 0.3, "Vzz_axis": "at 17° to its shortest bond (to Al)", "isotope": "197Au", "quadrupole_coupling_size_MHz": 268, "highest_NQR_line_MHz": 136}, "Au2": {"Vzz_1e21_V_per_m2": -22.8, "asymmetry": 0.56, "Vzz_axis": "towards a neighbouring Ga", "isotope": "197Au", "quadrupole_coupling_size_MHz": 301, "highest_NQR_line_MHz": 158}, "Ga": {"Vzz_1e21_V_per_m2": -5.15, "asymmetry": 0.97, "isotope": "69Ga", "quadrupole_coupling_size_MHz": 21.3, "highest_NQR_line_MHz": 12.2}, "Al": {"Vzz_1e21_V_per_m2": 2.12, "asymmetry": 0.87, "isotope": "27Al", "quadrupole_coupling_size_MHz": 7.52, "highest_NQR_line_MHz": 2.03}}}, "structure": {"cell": {"a": 12.336, "b": 6.618, "c": 7.608, "beta": 127.53}, "sites": [["Ba", "4i", 0.253, 0, 0.8249], ["Au", "4i", 0.2511, 0, 0.3374], ["Au", "8j", 0.045, 0.2463, 0.3], ["Ga", "2a", 0, 0, 0], ["Al", "2d", 0, 0.5, 0.5]], "relaxed_in": "r²SCAN", "starting_structure": "a calculated one from the Alexandria database"}, "ground_state": {"method": "r²SCAN", "program": "dft", "energy_above_hull_meV_per_atom": 47, "magnetic_order": "none"}, "notes_on_the_results": {"notes": ["By Löwdin's projections in the DFT code, Au1's d orbitals hold 9.69 electrons, and dxy + dx²−y² − (dxz + dyz)/2 − dz² is +0.09, with z along the axis of Vzz; Au2's d orbitals hold 9.71 electrons, and dxy + dx²−y² − (dxz + dyz)/2 − dz² is +0.08, with z along the axis of Vzz. These counts move charge from anions to cations, so they compare only between sites with like neighbours, and to about 0.03 electron. A positive imbalance makes Vzz more positive, but uneven p orbitals, which aren't counted, often outweigh it.", "The gradient at Au1 and Au2 is less sure than the known error says. Those of linear gold(I) were 11 to 38% too small, and those of square-planar gold(III) up to 1.9 mm/s off, most of all where the measured one is near zero.", "At Ba, Ga and Al, a coarser mesh of k-points may change the gradient by up to a quarter, or by 0.04 × 10²¹ V/m² where it is small.", "Where the asymmetry is near 1, Vzz's sign and axis say little."]}, "run_times": {"this_property": ["r²SCAN single point with electric field gradients (10 atoms, 1,764 k-points): 1.9 min on 16 vCPUs (Intel Xeon).", "r²SCAN single point with electric field gradients on a coarser k-mesh as a check (10 atoms, 800 k-points): 2.0 min on 4 vCPUs (Intel Xeon).", "r²SCAN single point (10 atoms, 384 k-points): 22 s on 16 vCPUs (AMD EPYC).", "Together these used 44 vCPU-minutes."]}}